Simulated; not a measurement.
{"formula": "Rb2Mg(H2P2O7)2·2H2O", "space_group": "P-1", "property": "band gap under pressure", "method": {"name": "r²SCAN, from cells of slightly less and more volume with the shape and atoms relaxed, at 0 K", "program": "dft", "known_error": "In our tests of r²SCAN on nine mostly stiff crystals without moments, the gap's dE/d ln V was on average 1.0 eV from the measured one and its dE/dP 7 meV per GPa, though a soft crystal's error per GPa can be many times that."}, "notes": ["The remaining notes are on the crystal's structure and ground state.", "The gap in r²SCAN is typically 20 to 30% too narrow, by our tests."], "values": {"gap_slope_with_pressure_meV_per_GPa": 144, "gap_slope_with_log_volume_eV": -3.2, "least_direct_gap_slope_with_log_volume_eV": -2.88, "hydrostatic_bulk_modulus_GPa": 22.2}, "structure": {"cell": {"a": 6.925, "b": 7.403, "c": 7.76, "alpha": 81.58, "beta": 70.35, "gamma": 85.1}, "sites": [["Rb", "2i", 0.3979, 0.7763, 0.2114], ["Mg", "1a", 0, 0, 0], ["H", "2i", 0.1233, 0.1852, 0.6459], ["H", "2i", 0.121, 0.3185, 0.7877], ["H", "2i", 0.2411, 0.4611, 0.0389], ["H", "2i", 0.4231, 0.2338, 0.4165], ["P", "2i", 0.1548, 0.2328, 0.2563], ["P", "2i", 0.2618, 0.6919, 0.7456], ["O", "2i", 0.0626, 0.2073, 0.7749], ["O", "2i", 0.087, 0.7273, 0.6473], ["O", "2i", 0.1857, 0.1136, 0.1078], ["O", "2i", 0.2339, 0.1564, 0.411], ["O", "2i", 0.2418, 0.4983, 0.842], ["O", "2i", 0.2504, 0.4231, 0.1686], ["O", "2i", 0.2469, 0.8373, 0.8654], ["O", "2i", 0.4551, 0.7088, 0.5689]], "relaxed_in": "r²SCAN", "starting_structure": "a calculated one from the Materials Project"}, "ground_state": {"method": "r²SCAN", "program": "dft", "energy_above_hull_meV_per_atom": 0, "band_gap_eV": 6.14, "magnetic_order": "none"}, "notes_on_the_results": {"notes": ["With 2% less and more volume (steps of 0.02 in ln V), and the shape and atoms relaxed, the pressure changes by +0.46 and −0.43 GPa, which is a bulk modulus of 22.2 GPa. Each 1% of volume changes a by 0.26%, b by 0.36% and c by 0.18%, and the angles too.", "The r²SCAN gap changes by +66 meV when squeezed and by −62 meV when stretched, so dE/d ln V is −3.20 eV and dE/dP is 144.1 meV per GPa.", "The least direct gap changes by +59 meV when squeezed and by −56 meV when stretched, so its dE/d ln V is −2.88 eV and its dE/dP is 129.6 meV per GPa."]}, "run_times": {"this_property": ["r²SCAN relaxation in a fixed cell, 11 runs (31 atoms, 120 k-points): from 30 s (4 steps) to 76 s (8 steps) on 16 vCPUs, summing to 9.7 min.", "r²SCAN single point with band energies, 3 runs (31 atoms, bands at 69 k-points): from 11 s to 19 s (both of those: 36 k-points) on 16 vCPUs (AMD EPYC), summing to 45 s.", "Together these used 2.8 vCPU-hours."]}}